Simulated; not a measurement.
{"formula": "La3CrN5", "space_group": "I4/mcm", "property": "electronic permittivity and Born charges", "method": {"name": "HSE06 perturbation theory, with the ions held, on the structure from r²SCAN", "program": "dft", "known_error": "In our tests of HSE06 on 19 crystals without moments, the electronic permittivity was typically 2% from the measured one, and at worst 35% too low."}, "notes": ["Those differ slightly, which adds to the error of any difference between the runs, and can by itself fail a check.", "The indices and the reflectance, at normal incidence, hold well below the gap and above the vibrations, and the polarisability is by Clausius and Mossotti's relation. A single permittivity is a mean over directions, and the single index and the reflectance follow from the mean electronic permittivity. The principal indices are listed lowest first, and the birefringence is their spread.", "Tensors have x along a and y in the plane of a and b, and a Born tensor is that of the atom at its site's listed position, with a row for each direction of the field. An element's sites are numbered in the structure's order."], "caution": "Some of these results are doubtful; see the notes after them.", "values": {"electronic_permittivity": 8.45, "refractive_index": 2.91, "principal_refractive_indices": [2.868, 2.868, 2.984], "birefringence": 0.116, "reflectance_below_the_gap": 0.238, "electronic_polarisability_Å3_per_formula_unit": 22.6, "electronic_permittivity_tensor": [[8.23, 0, 0], [0, 8.23, 0], [0, 0, 8.91]], "born_charges_e": [{"site": "La1", "mean": 4.03, "tensor": [[4.32, 0, 0], [0, 4.32, 0], [0, 0, 3.45]]}, {"site": "La2", "mean": 4.59, "tensor": [[4.41, 0.35, 0], [0.35, 4.41, 0], [0, 0, 4.94]]}, {"site": "Cr", "mean": 3.79, "tensor": [[3.14, 0, 0], [0, 3.14, 0], [0, 0, 5.09]]}, {"site": "N1", "mean": -4.37, "tensor": [[-4.43, 0.83, 0], [-0.83, -4.43, 0], [0, 0, -4.27]]}, {"site": "N2", "mean": -3.15, "tensor": [[-2.96, -0.86, -1.16], [-0.86, -2.96, -1.16], [-1.48, -1.48, -3.54]]}]}, "structure": {"cell": {"a": 6.866, "c": 11.27}, "sites": [["La", "4a", 0, 0, 0.25], ["La", "8h", 0.1749, 0.6749, 0], ["Cr", "4b", 0, 0.5, 0.25], ["N", "4c", 0, 0, 0], ["N", "16l", 0.1412, 0.6412, 0.3428]], "relaxed_in": "r²SCAN", "starting_structure": "a calculated one from the Alexandria database"}, "ground_state": {"method": "r²SCAN", "program": "dft", "energy_above_hull_meV_per_atom": 0, "magnetic_order": "none"}, "notes_on_the_results": {"notes": ["The field's k-mesh was a little too coarse. So HSE06's response is corrected by two thirds of the change that r²SCAN shows from that mesh to a converged one, since HSE06's electronic permittivity changed by about that share in our tests. Uncorrected, the mean electronic permittivity is 8.24.", "Where the gap without exact exchange is narrow or closed, as it is here, HSE06's electronic permittivity can be far off.", "The structure's stability wasn't tested in HSE06. In r²SCAN a vibration at Γ is imaginary, at 61i cm⁻¹.", "The remaining notes are on the crystal's structure and ground state.", "At its size, the gap in r²SCAN is typically 20 to 40% too narrow, by our tests, and can be under half the real one."]}, "run_times": {"this_property": ["HSE06 single point (18 atoms, 32 k-points): 29 s on 16 vCPUs (Intel Xeon).", "HSE06 DFPT permittivity and Born charges with their ground state (18 atoms, 32 k-points): 8.1 min on 32 vCPUs (Intel Xeon).", "r²SCAN DFPT permittivity and Born charges with their ground state (18 atoms, 32 k-points): 94 s on 16 vCPUs (Intel Xeon).", "r²SCAN DFPT permittivity and Born charges with their ground state (18 atoms, 144 k-points, further k-points of its own for the field's response): 53 s on 16 vCPUs (AMD EPYC).", "Together these used 5.1 vCPU-hours."]}}